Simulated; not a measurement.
{"formula": "ZnS", "space_group": "P3m1", "property": "second-order optical susceptibility", "method": {"name": "r²SCAN perturbation theory to third order, for the electrons at low frequency with the ions held", "program": "The DFT code, with our own scripts for the figures over directions", "known_error": "The error of these figures isn't known, since our tests against measurement counted no such run."}, "notes": ["The response has local fields but no excitons, and keeps r²SCAN's own gap, which is about 2.7 eV on its k-mesh, though a mesh can miss the band edges.", "The remaining notes are on the crystal's structure and ground state.", "The gap in r²SCAN is typically 20 to 30% too narrow, by our tests."], "caution": "Some of these results are doubtful; see the notes after them.", "structure": {"cell": {"a": 3.809, "c": 43.626}, "sites": [["Zn", "1a", 0, 0, 0], ["Zn", "1a", 0, 0, 0.143], ["Zn", "1a", 0, 0, 0.286], ["Zn", "1a", 0, 0, 0.5715], ["Zn", "1a", 0, 0, 0.7144], ["Zn", "1b", "1/3", "2/3", 0.0714], ["Zn", "1b", "1/3", "2/3", 0.2145], ["Zn", "1b", "1/3", "2/3", 0.4287], ["Zn", "1b", "1/3", "2/3", 0.643], ["Zn", "1b", "1/3", "2/3", 0.8572], ["Zn", "1c", "2/3", "1/3", 0.3573], ["Zn", "1c", "2/3", "1/3", 0.5002], ["Zn", "1c", "2/3", "1/3", 0.7858], ["Zn", "1c", "2/3", "1/3", 0.9287], ["S", "1a", 0, 0, 0.0535], ["S", "1a", 0, 0, 0.1966], ["S", "1a", 0, 0, 0.3395], ["S", "1a", 0, 0, 0.625], ["S", "1a", 0, 0, 0.7679], ["S", "1b", "1/3", "2/3", 0.125], ["S", "1b", "1/3", "2/3", 0.2681], ["S", "1b", "1/3", "2/3", 0.4823], ["S", "1b", "1/3", "2/3", 0.6966], ["S", "1b", "1/3", "2/3", 0.9108], ["S", "1c", "2/3", "1/3", 0.4108], ["S", "1c", "2/3", "1/3", 0.5537], ["S", "1c", "2/3", "1/3", 0.8393], ["S", "1c", "2/3", "1/3", 0.9822]], "relaxed_in": "r²SCAN", "starting_structure": "a calculated one from the Materials Project"}, "values": {"powder_d_pm_per_V": null, "largest_d_with_pump_and_harmonic_polarised_alike_pm_per_V": null}, "ground_state": {"method": "r²SCAN", "program": "dft", "energy_above_hull_meV_per_atom": 0, "magnetic_order": "none"}, "notes_on_the_results": {"notes": ["This run failed a check, so its figures are only in these notes, as calculated, and aren't given as values. The program's own bound on the numerical error of its third-order response, in r²SCAN, stayed over a quarter of the largest entry on the meshes that were tried.", "d = χ⁽²⁾/2 in pm/V, with x along a and z along c: d₃₃ = +11.5, d₃₁ = −5.11, d₂₂ = 0.00, and symmetry gives the rest.", "Kurtz and Perry's root mean square over orientations, as for a powder, is 5.86 pm/V. With the pump and its harmonic polarised alike, d reaches 11.5 pm/V, along c.", "The electrons' refractive index at low frequency is 2.325 for light polarised across c and 2.334 along it. Miller's ratio, the powder's d over the cube of the mean susceptibility of 4.42, is 0.068 pm/V.", "The k-points, the basis and the real-space grids leave an error of up to about 100% of the largest entry of χ⁽²⁾. That is the program's own bound, whose part from the k-points was 2 to 25 times the true error in our tests."]}, "run_times": {"this_property": ["r²SCAN DFPT Raman tensors and χ⁽²⁾ with their ground state, 2 runs (28 atoms, 36 k-points, 144-point k-mesh for the field's response in a reduced basis): 45 to 46 min each on 32 vCPUs."]}}